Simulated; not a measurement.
{"formula": "In2CrF4", "space_group": "I4/mmm", "property": "magnetic ordering temperature, exchange couplings and magnons", "method": {"name": "r²SCAN linear response, with a classical Monte Carlo", "program": "The DFT code and UppASD 6.0.2"}, "notes": ["These values belong to the calculated collinear order, which may well not be the real one, and another order would have others.", "The spins are turned slightly, with all the electrons free to relax, and the energy is mapped on E = −Σ J e·e over pairs of unit vectors, so a positive J favours parallel spins.", "The response leaves out the U with which the crystal was relaxed.", "The model leaves out anisotropy, which can hold a collinear order against a small gain.", "The Curie–Weiss temperature is much rougher than an ordering temperature, and can have the wrong sign where couplings compete.", "A coupling's neighbours are the number of such pairs that an atom of its first site has, on average.", "The remaining notes are on the crystal's structure and ground state.", "r²SCAN+U can choose the wrong magnetic order, or give one to a crystal that really has none."], "caution": "Some of these results are doubtful; see the notes after them.", "values": {"curie_temperature_K": null, "mean_field_temperature_K": null, "curie_weiss_temperature_K": 345, "model_keeps_the_order": false, "magnon_bandwidth_meV": null, "mean_spins_with_what_they_induce_μB": {"Cr": 3.84}, "chief_couplings": [{"pair": "Cr–Cr", "distance_Å": 4.19, "neighbours": 4, "J_meV": 22.1}, {"pair": "Cr–Cr", "distance_Å": 5.93, "neighbours": 4, "J_meV": 0.9}, {"pair": "Cr–Cr", "distance_Å": 7.53, "neighbours": 8, "J_meV": 0.48}]}, "structure": {"cell": {"a": 4.195, "c": 13.849}, "sites": [["In", "4e", 0, 0, 0.3512], ["Cr", "2a", 0, 0, 0], ["F", "4c", 0, 0.5, 0], ["F", "4e", 0, 0, 0.1411]], "relaxed_in": "r²SCAN+U (U = 1 eV on Cr)", "starting_structure": "a calculated one from the Alexandria database"}, "ground_state": {"method": "r²SCAN+U", "program": "dft", "energy_above_hull_meV_per_atom": 179, "magnetic_order": "ferromagnetic", "kind_of_order_is_decided_in_this_method": false}, "notes_on_the_results": {"notes": ["An oxide or a halide without a gap is often a false metal, whose couplings can be far from the real crystal's.", "In this calculation it is a metal.", "All of one atom's couplings add up to: Cr +89.2 meV. The model fades them out between 12 and 24 Å, and each sum is of the faded ones, though the chief couplings are given whole.", "Cooled in UppASD, the model ends in a spiral with a period of about 35 Å, 0.73 meV per spin below this order. That gain is 1.6% of the cooled state's energy. In that state the Cr–Cr pairs at 7.53 Å that are parallel in this order have a mean cosine of +0.31, and the Cr–Cr pairs at 14.47 Å that are parallel in this order have a mean cosine of −0.81.", "In a classical Monte Carlo (UppASD) the cooled state orders at 184 K, against 350 K in mean field. Since that state isn't the collinear order that was calculated, neither of its temperatures is given as a value.", "The response is on a k-mesh of 864 points, with a smearing of 0.1 eV.", "A metal's distant couplings converge slowly. In our test on 142 metals of up to 16 atoms, by the force theorem, a k-mesh 1.5 times as fine, with the couplings faded out by 36 Å, changed the mean-field temperature by a median 1%. It changed those stiffnesses and magnon speeds that we would give as values by a median 3%, and one in ten by over 14%, and it reversed the order's stability against small turns in 9 of the metals.", "The remaining notes are on the crystal's structure and ground state.", "The magnetic order is undecided, since the lowest states are too close to rank with confidence.", "The crystal comes out as a metal with its U, which suits insulators: a U favours moments, and an order of charges or orbitals that would open a gap can be missed."]}, "run_times": {"this_property": ["r²SCAN single point (7 atoms, 147 k-points, spin-polarised, light settings): 6 s on 4 vCPUs (AMD EPYC).", "r²SCAN single point with exchange couplings (7 atoms, 864 k-points, spin-polarised): 4.3 min on 4 vCPUs (Intel Xeon).", "UppASD, classical Heisenberg Monte Carlo temperature scan with the model's ground state (1 spin and 231 couplings per cell, supercells of some thousands of spins): 5.5 min on 2 vCPUs (AMD EPYC).", "Together these used 29 vCPU-minutes."]}}